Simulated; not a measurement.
{"formula": "Ca2Au3P", "space_group": "Pmm2", "property": "Mössbauer parameters", "of": {"nucleus": "197Au"}, "method": {"name": "r²SCAN", "program": "dft", "known_error": "Those of linear gold(I) were 11 to 38% too small, and those of square-planar gold(III) up to 1.9 mm/s off, most of all where the measured one is near zero."}, "notes": ["Spin–orbit coupling is left out, which can move the gradients at and beside Au. In our tests it moved some heavy elements' by next to nothing, and Bi's in Bi₂Se₃ by over half.", "Where the asymmetry is near 1, the signs and Vzz's axis say little.", "The line was fitted to shifts from −1.47 to +2.45 mm/s, so one outside that range may be further off."], "values": {"sites": {"Au1": {"isomer_shift_mm_per_s": null, "quadrupole_splitting_mm_per_s": 4.66, "Vzz_1e21_V_per_m2": 41.4, "asymmetry": 0.61, "Vzz_axis": "along a"}, "Au2": {"isomer_shift_mm_per_s": null, "quadrupole_splitting_mm_per_s": 3.7, "Vzz_1e21_V_per_m2": 34.6, "asymmetry": 0.23, "Vzz_axis": "along a"}, "Au3": {"isomer_shift_mm_per_s": null, "quadrupole_splitting_mm_per_s": 3.8, "Vzz_1e21_V_per_m2": 31.7, "asymmetry": 0.92, "Vzz_axis": "along a"}}}, "structure": {"cell": {"a": 3.925, "b": 4.341, "c": 7.792}, "sites": [["Ca", "1a", 0, 0, 0], ["Ca", "1b", 0, 0.5, 0.4871], ["Au", "1c", 0.5, 0, 0.3043], ["Au", "1c", 0.5, 0, 0.6531], ["Au", "1d", 0.5, 0.5, 0.8596], ["P", "1d", 0.5, 0.5, 0.1726]], "relaxed_in": "r²SCAN", "starting_structure": "a calculated one from the Alexandria database"}, "ground_state": {"method": "r²SCAN", "program": "dft", "energy_above_hull_meV_per_atom": 65, "magnetic_order": "none"}, "notes_on_the_results": {"notes": ["The parameters are for atoms at rest. Velocities are for the γ ray of 77.3 keV. The splitting has the sign of eQVzz, for the ground level's tabulated quadrupole moment Q of +547 mb (Stone, IAEA, INDC(NDS)-0833, 2021). A site's number counts its element's sites in the structure's order.", "At Au1 the isomer shift comes out as +4.00 mm/s.", "At Au2 the isomer shift comes out as +4.39 mm/s.", "At Au3 the isomer shift comes out as +4.75 mm/s.", "By Löwdin's projections in the DFT code, Au1's d orbitals hold 9.62 electrons, and dxy + dx²−y² − (dxz + dyz)/2 − dz² is −0.08, with z along the axis of Vzz; Au2's d orbitals hold 9.74 electrons, and dxy + dx²−y² − (dxz + dyz)/2 − dz² is −0.02, with z along the axis of Vzz; Au3's d orbitals hold 9.68 electrons, and dxy + dx²−y² − (dxz + dyz)/2 − dz² is −0.06, with z along the axis of Vzz. These counts move charge from anions to cations, so they compare only between sites with like neighbours, and to about 0.03 electron. A positive imbalance makes Vzz more positive, but uneven p orbitals, which aren't counted, often outweigh it.", "The isomer shift is against a source in Pt, from the density at the nucleus by a straight line that is fitted to the measured shifts of 12 sites. It misses those by nearly a fifth of their range, so the shift isn't given as a value."]}, "run_times": {"this_property": ["r²SCAN single point with electric field gradients (6 atoms, 2,940 k-points): 5.9 min on 4 vCPUs (Intel Xeon).", "r²SCAN single point with electric field gradients on a coarser k-mesh as a check (6 atoms, 1,452 k-points): 28 s on 4 vCPUs (Intel Xeon).", "r²SCAN single point (6 atoms, 700 k-points): 41 s on 4 vCPUs (AMD EPYC).", "Together these used 28 vCPU-minutes."]}}